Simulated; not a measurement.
{"formula": "Sr2GeO4", "space_group": "I4/mmm", "property": "relaxed structure and formation energy", "method": {"name": "r²SCAN", "program": "dft", "known_error": "On oxides and halides in our tests, it missed measured formation enthalpies by 0.07 eV per atom and volumes by 1% on average. Its competing phases and elements may have used any of our builds. Put on one zero, their energies agreed within 0.13 meV per atom in nine of ten, but about one magnetic run in fifty ended in another state."}, "notes": ["A learned potential took the relaxation's first steps, and DFT finished it. No distortion of lower symmetry was looked for, except any that an order of spins or orbitals brings, so the crystal may be unstable against one.", "The hull is built from a list of measured and predicted phases of these elements, in the same method. Most of those were relaxed by a learned potential and then loosely by DFT, which in a few left the potential's cell as it was.", "A label such as O1 counts that element's sites, in the structure's order.", "The formation energy is relative to fcc Sr (ferromagnetic in r²SCAN, unlike the real metal; the moments lower that metal by about 8 meV per Sr atom), diamond Ge and O₂ molecules.", "The gap in r²SCAN is typically 20 to 30% too narrow, by our tests."], "values": {"formation_energy_eV_per_atom": -2.671, "energy_above_hull_meV_per_atom": 75, "cohesive_energy_eV_per_atom": 5.36, "band_gap_eV": 3.54, "gap_is_direct": false, "least_direct_gap_eV": 3.96, "density_g_per_cm3": 5.7, "volume_Å3_per_atom": 12.97, "magnetic_order": "none", "dimensions_of_bonding": 3, "is_polar": false, "nearest_neighbours_Å": {"Ge–O": 1.9, "Sr–O": 2.49}, "neighbours": {"Sr": "9 O (1 at 2.49, 4 at 2.62 and 4 at 2.71 Å)", "Ge": "6 O (2 at 1.90 and 4 at 1.92 Å) [GeO₆ octahedron]", "O1": "2 Ge at 1.92 Å (180° apart) and 4 Sr at 2.62 Å", "O2": "1 Ge at 1.90 Å and 5 Sr (1 at 2.49 and 4 at 2.71 Å)"}, "shortest_distances_of_other_pairs_Å": {"Sr–Ge": 3.24, "Sr–Sr": 3.56, "Ge–Ge": 3.83}, "lowest_mixture_of_other_formulas": [{"formula": "Sr3GeO5", "space_group": "P4/ncc", "share_of_atoms": 0.643, "formation_energy_eV_per_atom": -2.791, "structure_is_from": "the Materials Project"}, {"formula": "SrGeO3", "space_group": "P-1", "share_of_atoms": 0.357, "formation_energy_eV_per_atom": -2.521, "structure_is_from": "the Materials Project"}], "energy_above_that_mixture_meV_per_atom": 24}, "structure": {"cell": {"a": 3.835, "c": 12.348}, "sites": [["Sr", "4e", 0, 0, 0.3557], ["Ge", "2a", 0, 0, 0], ["O", "4c", 0, 0.5, 0], ["O", "4e", 0, 0, 0.1536]], "relaxed_in": "r²SCAN", "before_relaxation": {"source": "a calculated one from the Open Quantum Materials Database", "space_group": "I4/mmm", "cell": {"a": 3.855, "c": 12.344}, "sites": [["Sr", "4e", 0, 0, 0.355], ["Ge", "2a", 0, 0, 0], ["O", "4c", 0, 0.5, 0], ["O", "4e", 0, 0, 0.1555]]}}, "notes_on_the_results": {"notes": ["Through its 9 O, Sr shares faces with 5 Sr and 4 Ge, edges with 4 Sr, and corners with 8 Sr and 1 Ge. Through its 6 O, Ge shares faces with 8 Sr, and corners with 2 Sr and 4 Ge (Ge–O–Ge 180°).", "The crystal lies 75 meV per atom above another structure of this formula, one from the Materials Project in space group Pna2_1. That structure has a formation energy of −2.746 eV per atom and 14.9 Å³ per atom, and is listed with 56 atoms in its primitive cell. On its own mesh of k-points, that structure's gap is 4.5 eV in r²SCAN. The Materials Project or the COD lists a sample in that space group.", "No moments survive from a start with parallel spins.", "The band gap is indirect, from the zone-boundary point k = (0.5, 0.5, 0) to Γ. The least direct gap lies at Γ. Here k is in the reciprocal axes of the conventional cell."]}, "run_times": {"relaxation_and_ground_state": ["The learned potential PET-MAD, first guess at the structure, which DFT may not use (7 atoms): 8 s on 4 vCPUs (Intel Xeon).", "r²SCAN single point, 2 runs (7 atoms): 7 s (400 k-points) and 8 s (100 k-points, spin-polarised) on 4 vCPUs (AMD EPYC).", "r²SCAN relaxation (7 atoms, 100 k-points, 6 steps): 7 s on 4 vCPUs (AMD EPYC).", "r²SCAN single point with band energies, 2 runs (7 atoms, 100 k-points): 6 s (bands at 7 k-points) and 7 s (bands at 65 k-points) on 4 vCPUs (AMD EPYC).", "Together these used 2.9 vCPU-minutes."]}}